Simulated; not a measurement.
{"step": "SiH2CH3* → CH3* + SiH2*", "face": "Mo₅Si₃(110)", "about": "Part of a network of reactions for the thermal atomic layer deposition of Mo5Si3 on itself. The slab was cut from the crystal at rev-vdW-DF2's lattice (a = 9.661, c = 4.905 Å), and is 6.8 Å thick, with its lowest 39% of atoms held and Si outermost. In rev-vdW-DF2 it had the lowest surface energy of 18 endings of 3 low-index faces that aren't polar, each in its smallest cell, at chemical potentials midway between those of the film's equilibria with its two neighbouring solids. In rev-vdW-DF2's tests of this slab with Cl, CO and an adatom, a finer k-mesh than the energies' moved an energy of adsorption by up to 0.01 eV (0.7%), a wider cell (where the site was the same) by 0.010 eV (0.5%), and more held layers by 0.11 eV (5.8%), where the percentages are of those energies' mean size.", "method": "Plane-wave PAW DFT in our DFT code. rev-vdW-DF2 made the structures and vibrations, from starts that learned potentials proposed, and r²SCAN+rVV10, optB88-vdW and RPBE are single points on those structures. optB88-vdW is close kin to rev-vdW-DF2, so their agreement shows little, and RPBE has no dispersion, so it binds large fragments too weakly. A star marks what is adsorbed. Each fragment is alone in its cell on a clean face, where a film that grows is crowded and rough. Energies are electronic, with no zero-point energy unless they say so. The slab is Mo30Si24, with its lowest 21 atoms held, in a cell of 1.01 nm² by 22.5 Å, with a dipole correction. Its k-mesh is 2×2 shifted for structures and 3×3 for energies, which are extrapolated from a Gaussian smearing of 0.2 eV. Each energy had a search for lower electronic states. rev-vdW-DF2's also tested for a magnet, and the other methods have spin only where it found one. Wavenumbers are with the slab held still, so by the reduced mass the stretch of a bond to one of its atoms is too low, by up to about half where that atom is much the lighter. Reactants and products are each at their lowest found, and apart, from runs that aren't among those timed here. Atoms count as bonded within 1.22 times the sum of their covalent radii plus 0.1 Å, and hollows of different stacking aren't told apart.", "search": "The learned potential PET-MAD began 18 scans and 40 guesses with the bonds half made, and refined the lowest, which it also tried at 24 other places. Another learned potential climbed from 32 copies of the lowest tops. DFT tried 4 of the lowest paths, and a lower one may exist. Moves between sites and conformers are taken to be faster than the step. One calculator jumped between all these structures, which is the likely cause of any warning on its trajectory's energy.", "known_errors": ["Against 15 barriers of small molecules on Ru, Rh, Ir and NiAl, derived from measurements (three are those of functionals that match molecular beams, one of them RPBE), the mean absolute error was 0.41 eV (46% of the mean size) in rev-vdW-DF2, 0.50 (55%) in r²SCAN+rVV10, 0.35 (39%) in optB88-vdW and 0.16 (18%) in RPBE. On average rev-vdW-DF2 put the 7 from the gas 0.56 eV (77%) too low, the 5 splittings on the surface 0.29 eV (31%) too low and the 3 recombinations 0.28 eV (22%) too high. In rev-vdW-DF2, 29 differences between them of over 0.2 eV (0.87 on average) were 58% off, and 86% had the right sign. So rev-vdW-DF2 missed our pass mark (0.2 eV and 25%, with differences under 50% off and 85% right in sign). RPBE met it. Trends between faces are barely tested. No measured case had a halogen, a precursor or a large ligand, or was on Mo or a silicide.", "A random 162 steps were searched again on PET-MAD alone, about three times as hard and from another seed. In rev-vdW-DF2 its top was over 0.1 eV lower (about 14% of a typical barrier) in 24, and that much higher in 11. Only 10 of the lower ones were converged saddles that lead to the products, and those were at most 0.5 eV lower.", "As a test of the program alone, VASP made r²SCAN+rVV10 single points on the same structures for 1099 steps of smaller fragments without spin. Its barriers differed from our DFT code's by a mean 0.004 eV (0.6% of their mean size), and by at most 0.03."], "outcome": "The top is a saddle that was converged on DFT's forces, with a negative curvature along its mode. DFT relaxations from its two sides gave the structures before and after it. Those could stop at 0.05 eV/Å, so either may be a shelf and no true minimum.", "top_above_the_reactants_eV": {"rev-vdW-DF2": 1.75, "r²SCAN+rVV10": 1.84, "optB88-vdW": 1.84, "RPBE": 1.94, "range": "0.19 eV, 10% of their mean size (0.09 eV without RPBE)"}, "reaction_energy_eV": {"rev-vdW-DF2": 0.48, "r²SCAN+rVV10": 0.52, "optB88-vdW": 0.5, "RPBE": 0.65, "range": "0.17 eV, 32% of their mean size (0.04 eV without RPBE)", "signs": "agree"}, "rates": {"about": "By transition-state theory, at kT/h over the highest in free energy of the top and the two sides, with no tunnelling, diffusion or count of equivalent paths. Where two fragments meet, a constant is per site, and is to be multiplied by both coverages. The adsorbate's atoms vibrate harmonically on a rigid slab, with imaginary modes and those under 50 cm⁻¹ raised to that, which understates the entropy of what is loosely bound.", "°C": [200, 300, 400], "forward": {"rev-vdW-DF2_zero_point_change_to_the_top_eV": -0.05, "rev-vdW-DF2_prefactor_over_the_top_at_300_°C_per_s": "1.5e+12", "log10_rate_constant_per_s": {"rev-vdW-DF2": [-6.0, -2.8, -0.5], "r²SCAN+rVV10": [-6.9, -3.5, -1.2], "optB88-vdW": [-6.9, -3.5, -1.2], "RPBE": [-7.9, -4.4, -1.9], "range": [1.9, 1.6, 1.4], "range_without_RPBE": [0.9, 0.7, 0.7]}}, "backward": {"rev-vdW-DF2_zero_point_change_to_the_top_eV": 0.0, "rev-vdW-DF2_prefactor_over_the_top_at_300_°C_per_s": "3.9e+12", "log10_rate_constant_per_s": {"rev-vdW-DF2": [-1.0, 1.4, 3.1], "r²SCAN+rVV10": [-1.5, 1.0, 2.7], "optB88-vdW": [-1.7, 0.8, 2.5], "RPBE": [-1.2, 1.2, 2.9], "range": [0.7, 0.6, 0.6], "range_without_RPBE": [0.7, 0.6, 0.6]}}}, "in_rev-vdW-DF2": {"apart": {"SiH2CH3*": "Si to 2 Mo; H to 1 Mo", "CH3*": "C to 2 Mo; H to 1 Mo", "SiH2*": "Si to 2 Mo"}, "along_the_path": {"before": {"eV_against_the_top_on_the_structures_mesh": -1.67, "parting_C1–Si5_Å": 1.89, "bonded": "Si to 2 Mo; H to 1 Mo"}, "top": {"eV_against_the_top_on_the_structures_mesh": 0.0, "parting_C1–Si5_Å": 2.33, "bonded": "C to 1 Si; Si to 2 Mo and 1 Si; H to 1 Mo"}, "after": {"eV_against_the_top_on_the_structures_mesh": -0.64, "parting_C1–Si5_Å": 3.6, "bonded": "C to 1 Si; Si to 2 Mo and 1 Si; H to 1 Mo"}}, "at_the_top": {"bonds_to_the_slab_Å": {"C1–Si(s)": [2.08], "Si5–Mo(s)": [2.35, 2.58], "Si5–Si(s)": [2.81], "H6–Mo(s)": [1.84]}, "own_bonds_Å": {"C1–H2": 1.1, "C1–H3": 1.1, "C1–H4": 1.12, "C1–Si5": 2.33, "Si5–H6": 1.63, "Si5–H7": 1.5}, "bader_charge_e": -0.52, "bader_charges_e": {"C1": -0.72, "H2": 0.05, "H3": 0.04, "H4": -0.02, "Si5": 1.31, "H6": -0.57, "H7": -0.62}, "work_function_eV": {"clean": 4.92, "with_it": 4.38}, "d_band_centre_of_the_bonded_atoms_when_clean_eV": -0.32, "largest_move_of_a_slab_atom_Å": 0.24, "wavenumbers_cm-1": "246i 124 154 175 226 331 358 436 591 606 674 736 1222 1324 1400 1456 1481 2090 2751 2929 3015", "structure_Å": "C1 0.00 0.00 1.41; H2 -0.02 -1.10 1.52; H3 0.98 0.39 1.72; H4 -0.72 0.28 2.22; Si5 -1.49 1.76 1.07; H6 -2.75 0.73 0.98; H7 -1.72 2.05 2.53; Si(s) -0.06 0.08 -0.66; Mo(s) -0.93 2.84 -0.94; Mo(s) -2.88 0.75 -0.85"}}, "run_times": ["a search for a fragment's poses with the learned potential PET-MAD (61 atoms): 154 s on 16 vCPUs (AMD EPYC).", "a search for a step's saddles with the learned potential PET-MAD (61 atoms): 1,519 s on 16 vCPUs (AMD EPYC).", "rev-vdW-DF2 search for a saddle and its ends in our DFT code, with the learned potential PET-MAD choosing the steps, 2 runs (61 atoms): 484 to 566 s each on 16 vCPUs (AMD EPYC).", "rev-vdW-DF2 relaxation of a slab in our DFT code (54 atoms): 20 s on 16 vCPUs (AMD EPYC).", "rev-vdW-DF2 single point on a slab in our DFT code, with a search for lower electronic states, 3 runs (54 to 61 atoms): 14 to 305 s each on 16 vCPUs (AMD EPYC, Intel Xeon).", "r²SCAN+rVV10 single point on a slab in our DFT code, with a search for lower electronic states, 2 runs (54 to 61 atoms): 105 to 113 s each on 16 vCPUs (AMD EPYC, Intel Xeon).", "optB88-vdW single point on a slab in our DFT code, with a search for lower electronic states, 2 runs (54 to 61 atoms): 19 to 36 s each on 16 vCPUs (AMD EPYC).", "RPBE single point on a slab in our DFT code, with a search for lower electronic states, 2 runs (54 to 61 atoms): 16 to 28 s each on 16 vCPUs (AMD EPYC).", "searches for saddles and their ends with a learned potential, and not DFT (61 atoms): 33 s on one shared H100.", "rev-vdW-DF2 force constants of an adsorbate by finite differences in our DFT code, 2 runs (61 atoms): 205 to 510 s each on 16 vCPUs (AMD EPYC, Intel Xeon)."]}